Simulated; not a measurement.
{"formula": "Ca2Ru3Ir2B4", "space_group": "Fmmm", "property": "orbital make-up of the electronic states", "method": {"name": "r²SCAN, with Löwdin's projections of the states", "program": "our DFT code", "known_error": "In our tests on 61 crystals, our DFT code and VASP agreed within 0.05 eV on a centre and 1 point on a share nine times in ten, but another choice of orbitals often changes a share by 10 to 60% of itself, and typically moves a centre by 0.1 eV, or by 0.3 for an early metal's d and 0.7 for a metal's p."}, "notes": ["Our DFT code projects the states on free atoms' orbitals, made orthogonal by Löwdin's method, and our own script averages over energy, so counts and shares are approximate.", "A shell's centre is the mean energy of the middle 80% of its filled states, over all its element's atoms, and its marks are the means around their 10% and 90% points. Its count includes its share of the bonds, so a formally empty shell has one too.", "Energies are from the Fermi level, and states are counted down to −12 eV, or −17 for B 2p. A shell may have gaps between its marks, so its centre is a mean and needn't be a level. Weight in a distant band can pull a mark far out, and the centre too.", "Densities of states are of both spins, and are converged to about 5%, except beside narrow peaks and in dips. Those at the Fermi level are averaged over about 0.1 eV, so beside a steep edge they take in its tail.", "The rest of the states lies in shells that aren't named, such as most elements' outer s, or in no orbital, as between the atoms. Most metals' empty p shells aren't projected on, so their neighbours' counts and shares take in part of that weight.", "The empty d shell of Ca is projected on for the shares, and not for the counts.", "The d shell of Ca is wide enough to take in part of the neighbours' states, so its weight at the Fermi level can be too high.", "These states are calculated without spin–orbit coupling, which would split Ir 5d."], "structure": {"cell": {"a": 5.542, "b": 9.741, "c": 11.256}, "sites": [["Ca", "8i", 0, 0, 0.3579], ["Ru", "4a", 0, 0, 0], ["Ru", "8f", 0.25, 0.25, 0.25], ["Ir", "8e", 0.25, 0.25, 0], ["B", "16m", 0, 0.1653, 0.132]], "relaxed_in": "r²SCAN", "starting_structure": "a calculated one, made by putting other elements into a structure from the Materials Project or the Crystallography Open Database and relaxing it with the learned potential PET-OMat"}, "values": {"filled_shells": {"Ru 4d": {"electrons_per_atom": 7.4, "centre_eV": -2.53, "lower_mark_eV": -5.7, "upper_mark_eV": -0.5}, "Ir 5d": {"electrons_per_atom": 7.9, "centre_eV": -3.2, "lower_mark_eV": -6.5, "upper_mark_eV": -0.7}, "B 2p": {"electrons_per_atom": 2.4, "centre_eV": -3.88, "lower_mark_eV": -6.2, "upper_mark_eV": -1.5}}, "states_at_the_fermi_level_per_eV_per_atom": 0.55, "mean_states_per_eV_per_atom_in_ranges_from_the_fermi_level": {"−1.5 to 0 eV": 0.84, "−0.3 to 0 eV": 0.47, "0 to 0.3 eV": 0.48, "0 to 1.5 eV": 0.26}, "shares_at_the_fermi_level_percent": {"Ru 4d": 40, "Ir 5d": 23, "B 2p": 19, "Ca 3d": 8, "the rest": 9}, "states_at_the_fermi_level_per_eV_per_atom_of_its_element": {"Ca 3d": 0.25, "Ru 4d": 0.82, "Ir 5d": 0.7, "B 2p": 0.29}}, "ground_state": {"method": "r²SCAN", "program": "our DFT code", "energy_above_hull_meV_per_atom": 66, "magnetic_order": "none"}, "notes_on_the_results": {"notes": ["Within 1.5 eV of the Fermi level the density of states, per eV and atom and averaged over about 0.1 eV, is highest (1.21) at −0.50 eV. It stays above half of that from −2.28 to −0.28 eV, which reaches beyond those 1.5 eV. Within 1.5 eV of the Fermi level it is lowest (0.074) at +1.15 eV."]}, "run_times": {"this_property": ["Our DFT code, r²SCAN single point with density of states, 2 runs (11 atoms, 8×8×8 k-mesh, 15×15×15 k-mesh for the density of states): 34 to 55 s each on 16 vCPUs (Intel Xeon).", "Of these, the runs added for the analysis of the shells (methods run: r²SCAN) used 9.1 vCPU-minutes.", "Of these, the runs added for the analysis of the Fermi level (methods run: r²SCAN) used 15 vCPU-minutes.", "A calculation may also rest on runs that weren't added for it."]}}